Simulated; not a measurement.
{"formula": "Ti(CO3)2", "space_group": "P2_1/c", "property": "infrared spectrum", "method": {"name": "r²SCAN, from the harmonic vibrations at Γ and the Born charges", "program": "dft", "known_error": "In our tests of r²SCAN on 200 measured infrared and Raman lines of 41 crystals, half of the frequencies were within 1.6% and nine in ten within 7%, soft ones worst, but no intensity was compared with a measurement."}, "notes": ["By symmetry, the optical modes are 12Ag + 12Bg, seen in Raman spectra alone; and 14Au + 13Bu, seen in infrared spectra alone.", "Only a few kinds of bond are examined in naming a mode's motion, so it may also stretch others.", "The lines are at their harmonic, transverse frequencies. Stability away from Γ wasn't calculated. Intensities are areas, averaged over directions and for a mole of the formula as it's written. A relative one has the largest as 100, and is null where symmetry forbids the line. Brackets give the direction of the field that is absorbed. Only the main shares of the kinetic energy are given.", "The remaining notes are on the crystal's structure and ground state.", "The gap in r²SCAN is typically 20 to 30% too narrow, by our tests."], "caution": "Some of these results are doubtful; see the notes after them.", "values": {"infrared_active_lines": 27, "strongest_line_cm-1": 1431, "its_intensity_km_per_mol": 5482, "total_intensity_km_per_mol": 19970, "highest_polar_longitudinal_frequency_cm-1": 1656, "lines": [{"frequency_cm-1": 33, "symmetry": "Ag", "relative_intensity": null, "raman_active": true, "kinetic_energy": "O 81%, C 19%", "motion": "shifts CO₃ groups"}, {"frequency_cm-1": 66, "symmetry": "Au (∥ b)", "relative_intensity": 0, "raman_active": false, "kinetic_energy": "O 73%, Ti 26%", "motion": "turns CO₃ groups"}, {"frequency_cm-1": 122, "symmetry": "Au (∥ b)", "relative_intensity": 0, "raman_active": false, "kinetic_energy": "O 57%, Ti 29%", "motion": "shifts CO₃ groups"}, {"frequency_cm-1": 134, "symmetry": "Bg", "relative_intensity": null, "raman_active": true, "kinetic_energy": "O 94%", "motion": "turns CO₃ groups"}, {"frequency_cm-1": 159, "symmetry": "Bu (⊥ b)", "relative_intensity": 2, "raman_active": false, "kinetic_energy": "O 79%"}, {"frequency_cm-1": 168, "symmetry": "Au (∥ b)", "relative_intensity": 0, "raman_active": false, "kinetic_energy": "O 89%", "motion": "turns CO₃ groups"}, {"frequency_cm-1": 169, "symmetry": "Bg", "relative_intensity": null, "raman_active": true, "kinetic_energy": "O 96%", "motion": "turns CO₃ groups"}, {"frequency_cm-1": 188, "symmetry": "Bu (⊥ b)", "relative_intensity": 2, "raman_active": false, "kinetic_energy": "O 73%, Ti 21%", "motion": "turns CO₃ groups"}, {"frequency_cm-1": 194, "symmetry": "Ag", "relative_intensity": null, "raman_active": true, "kinetic_energy": "O 97%", "motion": "turns CO₃ groups"}, {"frequency_cm-1": 220, "symmetry": "Bu (⊥ b)", "relative_intensity": 1, "raman_active": false, "kinetic_energy": "O 88%", "motion": "turns CO₃ groups"}, {"frequency_cm-1": 222, "symmetry": "Bg", "relative_intensity": null, "raman_active": true, "kinetic_energy": "O 88%", "motion": "shifts CO₃ groups"}, {"frequency_cm-1": 230, "symmetry": "Au (∥ b)", "relative_intensity": 6, "raman_active": false, "kinetic_energy": "O 59%, Ti 31%"}, {"frequency_cm-1": 245, "symmetry": "Au (∥ b)", "relative_intensity": 0, "raman_active": false, "kinetic_energy": "O 50%, Ti 48%"}, {"frequency_cm-1": 247, "symmetry": "Ag", "relative_intensity": null, "raman_active": true, "kinetic_energy": "O 87%", "motion": "shifts CO₃ groups"}, {"frequency_cm-1": 262, "symmetry": "Bu (⊥ b)", "relative_intensity": 28, "raman_active": false, "kinetic_energy": "Ti 61%, O 38%", "motion": "stretches Ti–O"}, {"frequency_cm-1": 268, "symmetry": "Ag", "relative_intensity": null, "raman_active": true, "kinetic_energy": "O 98%", "motion": "turns CO₃ groups"}, {"frequency_cm-1": 271, "symmetry": "Bg", "relative_intensity": null, "raman_active": true, "kinetic_energy": "O 90%", "motion": "turns CO₃ groups"}, {"frequency_cm-1": 292, "symmetry": "Bu (⊥ b)", "relative_intensity": 12, "raman_active": false, "kinetic_energy": "O 66%, Ti 33%"}, {"frequency_cm-1": 296, "symmetry": "Au (∥ b)", "relative_intensity": 8, "raman_active": false, "kinetic_energy": "O 73%, Ti 23%"}, {"frequency_cm-1": 334, "symmetry": "Bu (⊥ b)", "relative_intensity": 17, "raman_active": false, "kinetic_energy": "O 73%, Ti 24%", "motion": "stretches Ti–O"}, {"frequency_cm-1": 336, "symmetry": "Ag", "relative_intensity": null, "raman_active": true, "kinetic_energy": "O 88%", "motion": "shifts CO₃ groups"}, {"frequency_cm-1": 337, "symmetry": "Bg", "relative_intensity": null, "raman_active": true, "kinetic_energy": "O 94%"}, {"frequency_cm-1": 340, "symmetry": "Au (∥ b)", "relative_intensity": 32, "raman_active": false, "kinetic_energy": "O 64%, Ti 31%", "motion": "stretches Ti–O"}, {"frequency_cm-1": 376, "symmetry": "Ag", "relative_intensity": null, "raman_active": true, "kinetic_energy": "O 98%", "motion": "turns CO₃ groups"}, {"frequency_cm-1": 425, "symmetry": "Bg", "relative_intensity": null, "raman_active": true, "kinetic_energy": "O 83%, C 17%", "motion": "shifts CO₃ groups"}, {"frequency_cm-1": 453, "symmetry": "Au (∥ b)", "relative_intensity": 0, "raman_active": false, "kinetic_energy": "Ti 66%, O 34%", "motion": "stretches Ti–O"}, {"frequency_cm-1": 464, "symmetry": "Bu (⊥ b)", "relative_intensity": 3, "raman_active": false, "kinetic_energy": "Ti 73%, O 26%", "motion": "stretches Ti–O"}, {"frequency_cm-1": 678, "symmetry": "Au (∥ b)", "relative_intensity": 3, "raman_active": false, "kinetic_energy": "O 85%", "motion": "bends CO₃ groups"}, {"frequency_cm-1": 682, "symmetry": "Bu (⊥ b)", "relative_intensity": 2, "raman_active": false, "kinetic_energy": "O 85%", "motion": "bends CO₃ groups"}, {"frequency_cm-1": 689, "symmetry": "Bg", "relative_intensity": null, "raman_active": true, "kinetic_energy": "O 85%", "motion": "bends CO₃ groups"}, {"frequency_cm-1": 689, "symmetry": "Ag", "relative_intensity": null, "raman_active": true, "kinetic_energy": "O 87%", "motion": "bends CO₃ groups"}, {"frequency_cm-1": 720, "symmetry": "Au (∥ b)", "relative_intensity": 2, "raman_active": false, "kinetic_energy": "O 90%", "motion": "bends CO₃ groups"}, {"frequency_cm-1": 727, "symmetry": "Ag", "relative_intensity": null, "raman_active": true, "kinetic_energy": "O 88%", "motion": "bends CO₃ groups"}, {"frequency_cm-1": 734, "symmetry": "Bu (⊥ b)", "relative_intensity": 4, "raman_active": false, "kinetic_energy": "O 85%", "motion": "bends CO₃ groups"}, {"frequency_cm-1": 737, "symmetry": "Bg", "relative_intensity": null, "raman_active": true, "kinetic_energy": "O 85%, C 15%", "motion": "bends CO₃ groups"}, {"frequency_cm-1": 789, "symmetry": "Ag", "relative_intensity": null, "raman_active": true, "kinetic_energy": "C 79%, O 21%", "motion": "bends CO₃ groups"}, {"frequency_cm-1": 790, "symmetry": "Bu (⊥ b)", "relative_intensity": 5, "raman_active": false, "kinetic_energy": "C 75%, O 24%", "motion": "bends CO₃ groups"}, {"frequency_cm-1": 814, "symmetry": "Au (∥ b)", "relative_intensity": 0, "raman_active": false, "kinetic_energy": "C 74%, O 26%", "motion": "bends CO₃ groups"}, {"frequency_cm-1": 820, "symmetry": "Bg", "relative_intensity": null, "raman_active": true, "kinetic_energy": "C 74%, O 26%", "motion": "bends CO₃ groups"}, {"frequency_cm-1": 1173, "symmetry": "Bg", "relative_intensity": null, "raman_active": true, "kinetic_energy": "O 100%", "motion": "stretches C–O symmetrically"}, {"frequency_cm-1": 1179, "symmetry": "Au (∥ b)", "relative_intensity": 0, "raman_active": false, "kinetic_energy": "O 98%", "motion": "stretches C–O symmetrically"}, {"frequency_cm-1": 1181, "symmetry": "Bu (⊥ b)", "relative_intensity": 2, "raman_active": false, "kinetic_energy": "O 97%", "motion": "stretches C–O symmetrically"}, {"frequency_cm-1": 1197, "symmetry": "Ag", "relative_intensity": null, "raman_active": true, "kinetic_energy": "O 100%", "motion": "stretches C–O symmetrically"}, {"frequency_cm-1": 1326, "symmetry": "Au (∥ b)", "relative_intensity": 91, "raman_active": false, "kinetic_energy": "C 77%, O 21%", "motion": "stretches C–O antisymmetrically"}, {"frequency_cm-1": 1335, "symmetry": "Ag", "relative_intensity": null, "raman_active": true, "kinetic_energy": "C 75%, O 25%", "motion": "stretches C–O antisymmetrically"}, {"frequency_cm-1": 1336, "symmetry": "Bu (⊥ b)", "relative_intensity": 31, "raman_active": false, "kinetic_energy": "C 74%, O 24%", "motion": "stretches C–O antisymmetrically"}, {"frequency_cm-1": 1420, "symmetry": "Ag", "relative_intensity": null, "raman_active": true, "kinetic_energy": "C 72%, O 28%", "motion": "stretches C–O antisymmetrically"}, {"frequency_cm-1": 1431, "symmetry": "Bu (⊥ b)", "relative_intensity": 100, "raman_active": false, "kinetic_energy": "C 74%, O 25%", "motion": "stretches C–O antisymmetrically"}, {"frequency_cm-1": 1434, "symmetry": "Au (∥ b)", "relative_intensity": 12, "raman_active": false, "kinetic_energy": "C 73%, O 26%", "motion": "stretches C–O antisymmetrically"}, {"frequency_cm-1": 1437, "symmetry": "Bg", "relative_intensity": null, "raman_active": true, "kinetic_energy": "C 73%, O 27%", "motion": "stretches C–O antisymmetrically"}, {"frequency_cm-1": 1597, "symmetry": "Bg", "relative_intensity": null, "raman_active": true, "kinetic_energy": "C 67%, O 33%", "motion": "stretches C–O antisymmetrically"}]}, "structure": {"cell": {"a": 4.716, "b": 8.043, "c": 6.383, "beta": 120.23}, "sites": [["Ti", "2a", 0, 0, 0], ["C", "4e", 0.3687, 0.1926, 0.7989], ["O", "4e", 0.2077, 0.0734, 0.8235], ["O", "4e", 0.2385, 0.1622, 0.2451], ["O", "4e", 0.3503, 0.6704, 0.6759]], "relaxed_in": "r²SCAN", "starting_structure": "a calculated one from the Open Quantum Materials Database"}, "ground_state": {"method": "r²SCAN", "program": "dft", "energy_above_hull_meV_per_atom": 47, "magnetic_order": "none"}, "notes_on_the_results": {"notes": ["The second strongest line, at 1326 cm⁻¹, is 91% as strong as the strongest, so a small error could make them change places.", "The Born charges, as means over directions and each element's atoms, are 6.44 for Ti, 3.43 for C and −2.22 for O. A line's dipole needn't follow from the mean Born charges, since their principal values run from 0.50 to 5.21 for C and from −5.26 to −0.60 for O."]}, "run_times": {"this_property": ["r²SCAN DFPT Γ-point phonons, permittivity and Born charges with their ground state (18 atoms, 90 k-points, further k-points of its own for the field's response): 64 s on 16 vCPUs (AMD EPYC)."]}}